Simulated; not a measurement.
{"formula": "BaBi2F12", "space_group": "P1", "property": "relaxed structure and formation energy", "method": {"name": "r²SCAN+rVV10", "program": "dft", "known_error": "On layered crystals in our tests, it missed measured formation enthalpies by 0.08 eV per atom and volumes by 1.9% on average; but in 131 F-rich crystals, r²SCAN+rVV10, mostly without a U, made every volume smaller than the measured one, by 6% on average. Its competing phases and elements may have used one too. Put on one zero, their energies agreed within 0.13 meV per atom in nine of ten, but about one magnetic run in fifty ended in another state."}, "notes": ["The values with spin–orbit coupling rest on a further run, with no atom moved. All the others leave it out. In our tests on four compounds of Pb, formation energies lay 0.12 eV per atom below measured enthalpies on average without the coupling, and 0.03 below with it.", "The hull is built from a list of measured and predicted phases of these elements, in the same method. Most of those were relaxed by a learned potential and then loosely by DFT, which in a few left the potential's cell as it was.", "Without spin–orbit coupling, which lowers free atoms of Tl, Pb, Bi and Po, the cohesive energy is too high.", "A label such as Bi1 counts that element's sites, in the structure's order.", "The formation energy is relative to bcc Ba, rhombohedral Bi and F₂ molecules.", "The gap of a halide in r²SCAN+rVV10 is typically 25 to 35% too narrow, by our tests."], "caution": "Some of these results are doubtful; see the notes after them.", "structure": {"cell": {"a": 5.146, "b": 5.701, "c": 9.095, "alpha": 96.28, "beta": 106.34, "gamma": 111.84}, "sites": [["Ba", "1a", 0, 0, 0], ["Bi", "1a", 0.1067, 0.4626, 0.6428], ["Bi", "1a", 0.4052, 0.6824, 0.2594], ["F", "1a", 0.0565, 0.5324, 0.0448], ["F", "1a", -0.0374, 0.7095, 0.7344], ["F", "1a", 0.1571, 0.3484, 0.299], ["F", "1a", 0.1838, 0.8957, 0.2893], ["F", "1a", 0.3108, 0.242, 0.6054], ["F", "1a", 0.3335, 0.7332, 0.5474], ["F", "1a", 0.4583, 0.6444, 0.8506], ["F", "1a", 0.5497, 0.4571, 0.1471], ["F", "1a", 0.5759, -0.0472, 0.1396], ["F", "1a", 0.7801, 0.8366, 0.4402], ["F", "1a", 0.7436, 0.3163, 0.4512], ["F", "1a", 0.9037, 0.206, 0.7565]], "relaxed_in": "r²SCAN+rVV10", "before_relaxation": {"source": "a guess, made by putting other elements into another crystal's structure, and relaxing or resizing it with learned potentials", "space_group": "P1", "cell": {"a": 5.607, "b": 5.68, "c": 9.72, "alpha": 94.03, "beta": 100.97, "gamma": 118.9}, "sites": [["Ba", "1a", 0, 0, 0], ["Bi", "1a", 0.1654, 0.5138, 0.6699], ["Bi", "1a", 0.3985, 0.7277, 0.2368], ["F", "1a", 0.0597, 0.5391, 0.059], ["F", "1a", 0.1364, 0.7984, 0.7963], ["F", "1a", 0.1776, 0.3938, 0.3118], ["F", "1a", 0.2082, 0.936, 0.2769], ["F", "1a", 0.2279, 0.2261, 0.5887], ["F", "1a", 0.414, 0.7972, 0.5736], ["F", "1a", 0.5123, 0.6215, 0.8356], ["F", "1a", 0.5328, 0.5115, 0.1302], ["F", "1a", 0.57, 0.0041, 0.1082], ["F", "1a", 0.7531, 0.9256, 0.3865], ["F", "1a", 0.8162, 0.4356, 0.5314], ["F", "1a", 0.9421, 0.2429, 0.7884]]}}, "values": {"formation_energy_eV_per_atom": -2.499, "energy_above_hull_meV_per_atom": 38, "cohesive_energy_eV_per_atom": 3.7, "band_gap_eV": 3.16, "gap_is_direct": false, "least_direct_gap_eV": 3.22, "density_g_per_cm3": 5.64, "volume_Å3_per_atom": 15.38, "magnetic_order": "none", "formation_energy_with_spin_orbit_eV_per_atom": -2.43, "band_gap_with_spin_orbit_eV": 3.19, "least_direct_gap_with_spin_orbit_eV": 3.25, "dimensions_of_bonding": 2, "is_polar": true, "nearest_neighbours_Å": {"Bi–F": 1.96, "Ba–F": 2.61}, "neighbours": {"Ba": "10 F at 2.61 to 3.00 Å", "Bi1 and Bi2": "6 F at 1.96 to 2.07 Å [BiF₆ octahedron, angles 80 to 106°; more F from 2.75 Å]", "F1 and F9": "1 Bi at 2.06 to 2.07 Å and 2 Ba at 2.76 to 3.00 Å", "F2, F3, F4, F7, F8 and F12": "1 Bi at 2.00 to 2.04 Å and 1 Ba at 2.61 to 2.89 Å", "F5, F6, F10 and F11": "1 Bi at 1.96 to 2.00 Å"}, "shortest_distances_of_other_pairs_Å": {"Ba–Bi": 3.76}, "lowest_mixture_of_other_formulas": [{"formula": "BaBiF7", "space_group": "Pa-3", "share_of_atoms": 0.6, "formation_energy_eV_per_atom": -2.883, "structure_is_by_analogy": true}, {"formula": "BiF5", "space_group": "I4/m", "share_of_atoms": 0.4, "formation_energy_eV_per_atom": -1.98, "structure_is_from": "the Materials Project"}], "energy_above_that_mixture_meV_per_atom": 24}, "notes_on_the_results": {"notes": ["DFT reaches this structure both by itself and after a learned potential has taken the relaxation's first steps. No distortion of lower symmetry was looked for, except any that an order of spins or orbitals brings, so the crystal may be unstable against one.", "The crystal's relaxation moved far from the starting structure.", "Through its 10 F, Ba shares faces with 2 Bi, and corners with 4 Ba and 4 Bi. Through its 6 F, Bi1 shares corners with 3 Ba. Through its 6 F, Bi2 shares faces with 2 Ba, and a corner with 1 Ba.", "The strongest bonds, judged by their lengths, form layers, and the shortest contact between those is F–F at 2.64 Å.", "The crystal lies 38 meV per atom above another structure of this formula, one built by analogy with a form of AgBi₂F₁₂, in space group P-1. That structure has a formation energy of −2.537 eV per atom and 14.3 Å³ per atom, and is listed with 15 atoms in its primitive cell. On its own mesh of k-points, that structure's gap is 3.4 eV in r²SCAN+rVV10.", "No moments survive from a start with parallel spins.", "The band gap is indirect, from the zone-boundary point k = (0.5, 0, −0.5) to Γ. The least direct gap lies at Γ. Here k is in the reciprocal axes of the conventional cell."]}, "run_times": {"relaxation_and_ground_state": ["The learned potential PET-MAD, first guess at the structure, which DFT may not use (15 atoms): 18 s on 4 vCPUs (Intel Xeon).", "r²SCAN+rVV10 single point, 2 runs (15 atoms, 40 k-points, spin-polarised): 12 s each on 16 vCPUs (AMD EPYC).", "r²SCAN+rVV10 single point (15 atoms, 30 k-points): 15 s on 4 vCPUs (AMD EPYC).", "r²SCAN+rVV10 relaxation, 5 runs (15 atoms): from 8 s (30 k-points, 4 steps) to 24 s (40 k-points, 10 steps) on 16 vCPUs (AMD EPYC), summing to 78 s.", "r²SCAN+rVV10 single point with band energies, 3 runs (15 atoms, 48 k-points): from 11 s (bands at 15 k-points) to 20 s (bands at 145 k-points) on 16 vCPUs (AMD EPYC), summing to 43 s.", "r²SCAN+rVV10+SOC single point with band energies (15 atoms, 30 k-points, bands at 14 k-points): 20 s on 16 vCPUs (AMD EPYC).", "Together these used 46 vCPU-minutes."]}}